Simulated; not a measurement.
{"formula": "MgFeCr4O8", "space_group": "Cm", "property": "electronic permittivity and Born charges", "method": {"name": "HSE06 perturbation theory, with the ions held, on the structure from r²SCAN+U (U = 2.5 eV on Fe and 1 eV on Cr), in its magnetic order", "program": "dft", "known_error": "In our tests of HSE06 on 15 magnetic insulators, beside four in which it gave no value or didn't finish, the electronic permittivity was typically 6% from the measured one, and no crystal's mean error was much over 10%, except in two compounds of Eu, whose values were 20 and 51% too high."}, "notes": ["The indices and the reflectance, at normal incidence, hold well below the gap and above the vibrations, and the polarisability is by Clausius and Mossotti's relation. A single permittivity is a mean over directions, and the single index and the reflectance follow from the mean electronic permittivity. The principal indices are listed lowest first, and the birefringence is their spread.", "Tensors have x along a and y in the plane of a and b, and a Born tensor is that of the atom at its site's listed position, with a row for each direction of the field. An element's sites are numbered in the structure's order.", "The structure's stability wasn't tested in HSE06.", "The remaining notes are on the crystal's structure and ground state.", "In our tests on oxides, the gap in r²SCAN with a U missed measured ones by 0.5 eV on average, and was about as often too wide as too narrow.", "r²SCAN+U can choose the wrong magnetic order, or give one to a crystal that really has none.", "With a U, an order of the d orbitals can distort a crystal far more than it really does."], "caution": "The crystal's structure or ground state is in some doubt; see the notes after the results.", "values": {"electronic_permittivity": 4.41, "refractive_index": 2.1, "principal_refractive_indices": [2.052, 2.118, 2.127], "birefringence": 0.075, "reflectance_below_the_gap": 0.126, "electronic_polarisability_Å3_per_formula_unit": 18.6, "electronic_permittivity_tensor": [[4.32, 0, -0.15], [0, 4.49, 0], [-0.15, 0, 4.42]], "born_charges_e": [{"site": "Mg", "mean": 2.23, "tensor": [[2.24, 0, 0.01], [0, 2.22, 0], [0.01, 0, 2.23]]}, {"site": "Fe", "mean": 2.72, "tensor": [[2.43, 0, -0.38], [0, 2.99, 0], [-0.34, 0, 2.74]]}, {"site": "Cr1", "mean": 2.99, "tensor": [[3.97, 0, -0.63], [0, 2.44, 0], [-0.58, 0, 2.55]]}, {"site": "Cr2", "mean": 3.07, "tensor": [[2.41, 0, 0.02], [0, 2.52, 0], [0.03, 0, 4.28]]}, {"site": "Cr3", "mean": 3.08, "tensor": [[2.86, -0.73, 0.19], [-0.72, 3.68, -0.55], [0.19, -0.55, 2.7]]}, {"site": "O1", "mean": -2.21, "tensor": [[-2.14, 0, 0.23], [0, -2.22, 0], [0.09, 0, -2.28]]}, {"site": "O2", "mean": -2.27, "tensor": [[-2.24, 0, 0.12], [0, -2.27, 0], [0.23, 0, -2.3]]}, {"site": "O3", "mean": -2.08, "tensor": [[-1.84, 0, -0.09], [0, -2.23, 0], [-0.11, 0, -2.18]]}, {"site": "O4", "mean": -2.05, "tensor": [[-2.18, 0, 0.03], [0, -2.2, 0], [0.05, 0, -1.78]]}, {"site": "O5", "mean": -2.23, "tensor": [[-2.12, 0, 0.07], [0.07, -2.38, 0.05], [0.05, -0.01, -2.19]]}, {"site": "O6", "mean": -2.04, "tensor": [[-2.07, 0.14, 0.08], [0.16, -1.93, 0.13], [0.07, 0.12, -2.13]]}]}, "structure": {"cell": {"a": 10.237, "b": 5.92, "c": 5.873, "beta": 124.46}, "sites": [["Mg", "2a", 0, 0, 0], ["Fe", "2a", 0.2491, 0, 0.7506], ["Cr", "2a", 0.6253, 0, 0.3752], ["Cr", "2a", 0.6247, 0, 0.8755], ["Cr", "4b", 0.3741, 0.2502, 0.3749], ["O", "2a", 0.3888, 0, 0.1626], ["O", "2a", 0.3892, 0, 0.616], ["O", "2a", 0.8613, 0, 0.1341], ["O", "2a", 0.8624, 0, 0.5922], ["O", "4b", 0.1098, 0.2729, 0.611], ["O", "4b", 0.137, 0.2706, 0.1373]], "relaxed_in": "r²SCAN+U (U = 2.5 eV on Fe and 1 eV on Cr)", "starting_structure": "a calculated one from the Materials Project"}, "ground_state": {"method": "r²SCAN+U", "program": "dft", "energy_above_hull_meV_per_atom": 2, "magnetic_order": "ferrimagnetic", "kind_of_order_is_decided_in_this_method": false}, "notes_on_the_results": {"notes": ["The remaining notes are on the crystal's structure and ground state.", "The crystal's structure is within 0.1 Å of space group F-43m.", "The crystal's relaxation began in space group F-43m with 14 atoms in the primitive cell, and didn't keep that symmetry.", "The magnetic order is undecided, since the lowest states are too close to rank with confidence.", "The gap depends on the order: in r²SCAN+U and on the same k-points, another state, with opposed spins and no net moment, has a gap that is 0.25 eV wider.", "The magnetic order is in doubt, since the runs that ranked the orders may have filled the orbitals differently."]}, "run_times": {"this_property": ["HSE06 single point (14 atoms, 3×3×3 k-mesh, spin-polarised): 66 s on 16 vCPUs (AMD EPYC).", "HSE06 DFPT permittivity and Born charges with their ground state (14 atoms, 3×3×3 k-mesh, spin-polarised): 9.2 min on 16 vCPUs (AMD EPYC).", "Together these used 2.7 vCPU-hours."]}}